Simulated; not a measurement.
{"formula": "CoSnSe3", "space_group": "P2_1/m", "property": "one free layer's structure and bands, and the energy to peel it off the crystal", "method": {"name": "r²SCAN+rVV10", "program": "dft", "known_error": "In our tests its exfoliation energies lay within the wide scatter of measurements for three crystals and 35% under the one measurement for a fourth, and of gapless layers only graphene has been compared, whose work function it put 0.3 eV too low."}, "notes": ["The layer's values leave out spin–orbit coupling.", "The shortest contact between the crystal's layers is Se–Se.", "The layer was relaxed with about 14 Å of vacuum between its images, keeping its symmetry, and wasn't tested for distortions or unstable vibrations. Its cell is converged to about 0.3% by its stress, with any steps made between relaxations in fixed cells.", "The space group and the ground state are the bulk crystal's, as are the sizes of the errors in the later notes, though their warnings about the method hold for the layer too."], "values": {"exfoliation_energy_meV_per_Å2": 21.7, "exfoliation_energy_meV_per_atom": 52, "layer_band_gap_eV": 0.0, "layer_states_at_fermi_level_per_eV_per_atom": 0.32, "layer_work_function_eV": 5.37, "layer_magnetic_order": "none", "layer_thickness_between_outermost_nuclei_Å": 6.11, "layer_strain_when_freed_percent": {"least": -0.4, "greatest": -0.1}, "layer_spacing_in_the_crystal_Å": 8.94, "shortest_contact_between_layers_Å": 3.74}, "structure": {"free_layer": {"layer_group_in_its_standard_setting": "p2_1/m11", "cell": {"a": 3.669, "b": 6.522, "gamma": 90.0}, "columns": ["element", "x", "y", "height_Å"], "atoms": [["Co", 0.25, 0.9244, -1.516], ["Co", 0.75, 0.0756, 1.516], ["Sn", 0.75, 0.4236, -1.796], ["Sn", 0.25, 0.5764, 1.796], ["Se", 0.25, 0.6358, -3.056], ["Se", 0.75, 0.0559, -2.847], ["Se", 0.75, 0.7997, -0.124], ["Se", 0.25, 0.2003, 0.124], ["Se", 0.25, 0.9441, 2.847], ["Se", 0.75, 0.3642, 3.056]], "relaxed_in": "r²SCAN+rVV10"}, "bulk_crystal": {"cell": {"a": 6.55, "b": 3.674, "c": 8.944, "beta": 90.95}, "sites": [["Co", "2e", 0.0785, 0.25, 0.1691], ["Sn", "2e", 0.4196, 0.25, 0.7991], ["Se", "2e", 0.0487, 0.25, 0.6827], ["Se", "2e", 0.3692, 0.25, 0.3407], ["Se", "2e", 0.8004, 0.25, 0.9859]], "relaxed_in": "r²SCAN+rVV10", "starting_structure": "a calculated one from the Alexandria database"}}, "ground_state": {"method": "r²SCAN+rVV10", "program": "dft", "energy_above_hull_meV_per_atom": 90, "magnetic_order": "none"}, "run_times": {"this_property": ["r²SCAN+rVV10 single point, 11 runs (10 atoms): from 17 s (135 k-points, cell with vacuum) to 72 s (1,080 k-points) on 16 vCPUs, summing to 7.2 min.", "r²SCAN+rVV10 relaxation in a fixed cell, 4 runs (10 atoms, 135 k-points, cell with vacuum, 5 steps): 23 to 33 s each on 16 vCPUs (Intel Xeon), summing to 1.9 min.", "r²SCAN+rVV10 single point with band energies (10 atoms, 135 k-points, bands at 144 k-points, cell with vacuum): 17 s on 16 vCPUs (Intel Xeon).", "Together these used 2.5 vCPU-hours."]}}